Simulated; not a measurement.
{"formula": "ErMgPd", "space_group": "P-62m", "property": "surface energy and work function", "of": {"face": "(1 0 -1 0)", "termination": "Er, with Pd at 0.50 Å beneath it as cut"}, "method": {"name": "r²SCAN on a slab", "program": "our DFT code", "known_error": "In our r²SCAN tests, work functions were 0.2 eV too low on average and up to 0.7 (37 faces of 16 crystals), and five elements' mean surface energies within 21% of measurement; compounds' are untested."}, "notes": ["The surface stress is rough: in our test on one face of a metal, it went from 0.8 to 1.9 N/m with the mesh and the thickness.", "The cut breaks 13.5 Er–Mg (3.23 Å), 13.5 Er–Pd (3.00 Å) and 6.7 Mg–Pd (2.84 Å) bonds per nm², for the two new faces together.", "The slab is bare and stoichiometric. A learned potential (PET-OMat) chose its cut and starting positions, from which r²SCAN relaxed it. A reconstruction may have been missed, and no other thickness was tried.", "The remaining notes are on the crystal's structure and ground state.", "Er is calculated as trivalent, with its 4f electrons held in the core, so their moment and levels are left out. Its PAW file is pslibrary's, regenerated with an added f projector that was set by agreement with VASP."], "structure": {"cell": {"a": 7.367, "c": 4.023}, "sites": [["Er", "3f", 0.4121, 0, 0], ["Mg", "3g", 0.755, 0, 0.5], ["Pd", "1a", 0, 0, 0], ["Pd", "2d", "1/3", "2/3", 0.5]], "relaxed_in": "r²SCAN", "starting_structure": "a calculated one from the Materials Project", "slab": {"atoms": 18, "thickness_A": 12.8, "surface_cell": {"a": 4.02, "b": 7.37, "gamma": 90.0}}}, "values": {"surface_energy_J_per_m2": 1.24, "work_function_eV": 3.21, "tensile_surface_stress_averaged_over_directions_N_per_m": 0.6, "outer_atoms_move_out_from_slab_middle_A": {"Er": -0.2}}, "ground_state": {"method": "r²SCAN", "program": "our DFT code", "energy_above_hull_meV_per_atom": 0, "magnetic_order_without_4f_moments": "none"}, "run_times": {"this_property": ["The learned potential PET-OMat, first guess at the structure, which DFT may not use (9 atoms): 8 s on 4 vCPUs (Intel Xeon).", "The learned potential PET-OMat, screening and relaxations of candidate slabs, 3 runs (at most 112 atoms): from 20 s (1 face) to 4.3 min (10 faces) on 16 vCPUs (AMD EPYC), summing to 5.2 min.", "Our DFT code, r²SCAN relaxation in a fixed cell, 4 runs (cell with vacuum): from 23 s (18 atoms, 45 k-points, 4 steps) to 3.8 min (54 atoms, 18 k-points, 5 steps) on 16 vCPUs, summing to 5.4 min.", "Our DFT code, r²SCAN single point, 5 runs: from 38 s (27 atoms, 64 k-points, cell with vacuum) to 3.4 min (54 atoms, 42 k-points, cell with vacuum) on 16 vCPUs, summing to 6.9 min.", "Our DFT code, r²SCAN single point, 3 runs (9 atoms): from 23 s (1,088 k-points) to 79 s (1,260 k-points) on 4 vCPUs (AMD EPYC), summing to 3.0 min.", "Together these used 4.9 vCPU-hours.", "These runs were for 4 cuts of its faces together."]}}